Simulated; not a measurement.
{"formula": "LiMg2ReN4", "space_group": "Pmn2_1", "property": "refractive index and optical absorption", "method": {"name": "r²SCAN by independent particles, moved to HSE06's gap, without excitons, local fields, phonons or spin–orbit coupling", "program": "dft", "known_error": "In our tests on 54 crystals with direct gaps over 1.2 eV, it missed the refractive index measured below the gap by 3% on average, while Abbe numbers were about a quarter too high, and absorption near the edge was often only half the measured."}, "notes": ["If p, d or f levels of Re form a band edge, spin–orbit coupling mixes them, which can brighten a weak or forbidden transition, though not one that parity forbids.", "The onsets share the error of HSE06's gap. In our tests on 150 semiconductors to which it gave 1 to 4 eV, HSE06 missed the measured gap by 0.3 eV on average, and was up to about 1 eV too narrow in ionic ones.", "Coordinates of k are in the reciprocal axes of the conventional cell.", "The remaining notes are on the crystal's structure and ground state.", "The gap in r²SCAN is typically 20 to 30% too narrow, by our tests."], "caution": "Some of these results are doubtful; see the notes after them.", "values": {"refractive_index_at_long_wavelengths": 2.26, "electronic_permittivity": 5.1, "refractive_index_at_589_nm": 2.36, "refractive_index_at_589_nm_by_polarisation": {"along a": 2.35, "along b": 2.36, "along c": 2.36}, "birefringence_at_long_wavelengths": 0.017, "birefringence_at_589_nm": 0.018, "abbe_number": 17, "onset_of_direct_absorption_at_1_per_μm_eV": 4.02, "onset_above_band_gap_eV": 0.06, "onset_of_direct_absorption_at_10_per_μm_eV": 4.07, "direct_absorption_at_589_nm_per_μm": 0, "efficiency_of_an_ideal_solar_cell_0.5_μm_thick_by_direct_absorption_percent": 0.0}, "structure": {"cell": {"a": 6.767, "b": 5.693, "c": 5.24}, "sites": [["Li", "2a", 0, 0.1583, 0], ["Mg", "4b", 0.2468, 0.3258, 0.4978], ["Re", "2a", 0, 0.8266, 0.4896], ["N", "2a", 0, 0.1307, 0.593], ["N", "2a", 0, 0.8174, 0.1457], ["N", "4b", 0.2212, 0.6777, 0.6002]], "relaxed_in": "r²SCAN", "starting_structure": "a calculated one from the Alexandria database"}, "ground_state": {"method": "r²SCAN", "program": "dft", "energy_above_hull_meV_per_atom": 0, "magnetic_order": "none"}, "notes_on_the_results": {"notes": ["Every transition is moved up by 0.77 eV, which makes the least direct gap 4.02 eV, as in HSE06. The band gap in HSE06 is 3.96 eV, and without phonons nothing is absorbed between the two.", "The transition across r²SCAN's least direct gap, at the zone-boundary point k = (0.5, 0, 0.5), is weak: its Kane energy 2|p|²/m is 0.80 eV, as a mean over polarisations (1.1 along a, 0.30 along b and 1.0 along c). Several states lie at each end, and the Kane energy is summed over those at one end. The first transition at that point whose mean Kane energy is 1 eV or more lies 0.75 eV higher. But absorption is strong just above that gap, so the transition across the least direct gap doesn't describe the edge.", "Up to 11 eV, the mean ε₂, smoothed by 0.1 eV, has peaks of 7.7 at 4.8 eV, 6.3 at 7.1 eV, 6.4 at 8.5 eV and 6.5 at 9.0 eV.", "Spin–orbit coupling, which is left out, narrows the least direct gap by 0.06 eV, and may move the onsets by as much."]}, "run_times": {"this_property": ["HSE06 single point with band energies (16 atoms, 36 k-points, bands at 8 k-points): 22 s on 16 vCPUs (Intel Xeon).", "r²SCAN single point with independent-particle optics (16 atoms, 96 k-points, 48-point k-mesh for the optics, 114 bands, k·p interpolation between the k-points): 96 s on 4 vCPUs (Intel Xeon).", "r²SCAN single point with independent-particle optics (16 atoms, 96 k-points, 1 k-point for the optics, 35 empty bands): 27 s on 4 vCPUs (Intel Xeon).", "Together these used 14 vCPU-minutes."]}}